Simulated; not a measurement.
{"formula": "CuInHfS3", "space_group": "Cmcm", "property": "elastic stiffness", "method": {"name": "r²SCAN, from the stresses under strains of about 1% with the atoms relaxed, at 0 K", "program": "dft", "known_error": "In our tests of r²SCAN on semiconductors and insulators without moments, the bulk modulus was typically 6% from the measured one (167 crystals), and the shear modulus 4%, mostly too high (57)."}, "notes": ["The constants are the independent ones, in Voigt's notation, with x along a and y in the plane of a and b.", "The first three moduli are a polycrystal's, as Hill's means of Reuss's and Voigt's bounds, and they give the sound speeds and the Debye temperature. The hydrostatic bulk modulus is a single crystal's, in the limit of zero pressure. The minimum conductivity is Cahill's estimate of what vibrations alone would carry in the same solid fully disordered, at high temperature, and isn't the crystal's.", "An elastically stable crystal can still have unstable vibrations.", "The values leave out spin–orbit coupling.", "The remaining notes are on the crystal's structure and ground state.", "r²SCAN puts Cu's and Ag's filled d levels too high, so such a compound's gap is typically 0.6 to 1.1 eV too narrow, and can close."], "caution": "Some of these results are doubtful; see the notes after them.", "structure": {"cell": {"a": 3.681, "b": 14.044, "c": 9.741}, "sites": [["Cu", "4c", 0, 0.4585, 0.25], ["In", "4c", 0, 0.7368, 0.25], ["Hf", "4a", 0, 0, 0], ["S", "4c", 0, 0.0606, 0.25], ["S", "8f", 0, 0.377, 0.0483]], "relaxed_in": "r²SCAN", "starting_structure": "a calculated one from the Alexandria database"}, "values": {"bulk_modulus_GPa": 43.2, "shear_modulus_GPa": 25.3, "young_modulus_GPa": 63.5, "poisson_ratio": 0.26, "elastically_stable": true, "elastic_constants_GPa": {"C11": 119, "C12": 20.4, "C13": 16.2, "C22": 53.4, "C23": 15.6, "C33": 145, "C44": 9.9, "C55": 35.0, "C66": 17.4}, "density_g_per_cm3": 5.98, "hydrostatic_bulk_modulus_GPa": 39.7, "bulk_modulus_bounds_GPa": [39.7, 46.8], "shear_modulus_bounds_GPa": [20.5, 30.1], "universal_anisotropy_index": 2.5, "bulk_over_shear_modulus": 1.71, "young_moduli_along_x_y_z_GPa": [110, 48.7, 139], "linear_compressibilities_along_x_y_z_per_TPa": [5.13, 15.4, 4.68], "longitudinal_sound_speed_km_per_s": 3.59, "transverse_sound_speed_km_per_s": 2.06, "mean_sound_speed_km_per_s": 2.29, "debye_temperature_K": 247, "minimum_lattice_thermal_conductivity_W_per_m_K": 0.56}, "ground_state": {"method": "r²SCAN", "program": "dft", "energy_above_hull_meV_per_atom": 41, "magnetic_order": "none"}, "notes_on_the_results": {"notes": ["The crystal is so anisotropic that its polycrystal's shear modulus, and what follows from that, is only a rough guide."]}, "run_times": {"this_property": ["r²SCAN relaxation in a fixed cell for the elastic constants, 7 runs (12 atoms, 240 k-points): from 9 s (1 step) to 45 s (4 steps) on 16 vCPUs (AMD EPYC), summing to 3.0 min.", "r²SCAN single point for the elastic constants (12 atoms, 240 k-points): 22 s on 4 vCPUs (AMD EPYC).", "Together these used 50 vCPU-minutes."]}}